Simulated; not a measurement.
{"formula": "BaPt2Sn", "space_group": "Pnma", "property": "plasma frequency and Fermi velocity", "method": {"name": "r²SCAN", "program": "The DFT code and BoltzTraP2 26.3.1", "known_error": "In our tests on 28 metals, its plasma frequencies missed the measured ones by 13% in the median and were mostly too high, most of all in the magnets Fe and FeSn, at 1.7 and 2.6 times the measured."}, "notes": ["BoltzTraP2 interpolated the bands from 1638 irreducible k-points. The sums over the Fermi surface are at 300 K, without spin–orbit coupling. The plasma frequency is Drude's, unscreened. All electrons are taken to have one mean free path λ, which isn't calculated. Correlations that make electrons heavier are left out."], "structure": {"cell": {"a": 8.036, "b": 4.443, "c": 11.225}, "sites": [["Ba", "4c", 0.1353, 0.25, 0.1288], ["Pt", "4c", 0.1654, 0.25, 0.8098], ["Pt", "4c", 0.194, 0.25, 0.4234], ["Sn", "4c", 0.4874, 0.25, 0.8871]], "relaxed_in": "r²SCAN", "starting_structure": "a calculated one from the Alexandria database"}, "values": {"plasma_frequency_eV": 3.01, "rms_fermi_velocity_1e5_m_per_s": 3.99, "resistivity_times_mean_free_path_1e-16_ohm_m2": 24.0, "lowest_plasma_frequency_eV": 2.31, "highest_plasma_frequency_eV": 3.96, "resistivity_times_mean_free_path_along_best_axis_1e-16_ohm_m2": 13.5, "resistivity_times_mean_free_path_along_worst_axis_1e-16_ohm_m2": 42.1}, "ground_state": {"method": "r²SCAN", "program": "dft", "energy_above_hull_meV_per_atom": 26, "magnetic_order": "none"}, "notes_on_the_results": {"notes": ["The plasma frequency is 3.96 eV along b, 2.48 along c and 2.31 along a, with a root mean square of 3.01. On their own k-mesh, these sums have 0.55 states per eV and atom at the Fermi level.", "The resistivity times λ is 13.5 × 10⁻¹⁶ Ω m² along b, 36.7 along c and 42.1 along a, with a harmonic mean of 24.0."]}, "run_times": {"this_property": ["r²SCAN single point with band energies, 10 runs (16 atoms, 120 k-points): from 15 s (bands at 105 k-points) to 2.3 min (bands at 819 k-points) on 16 vCPUs, summing to 9.3 min.", "BoltzTraP2, band interpolation and Boltzmann transport, 5 runs (16 atoms, 8 bands): from 3 s (46 irreducible k-points) to 22 s (1,638 irreducible k-points) on 4 vCPUs (AMD EPYC), summing to 38 s.", "Together these used 2.5 vCPU-hours."]}}